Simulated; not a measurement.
{"step": "MoO(HCl)(NH)Cl* → MoO(NH)Cl* + HCl*", "face": "β-Mo₂N(001)", "about": "Part of a network of reactions for the thermal atomic layer deposition of Mo2N on itself. The slab was cut from the crystal at rev-vdW-DF2's lattice (a = 4.244, c = 7.987 Å), and is 10.3 Å thick, with its lowest 67% of atoms held and Mo and N outermost. In rev-vdW-DF2 it had the lowest surface energy of 12 endings with the film's own formula, of 8 low-index faces that aren't polar, each in its smallest cell. In rev-vdW-DF2's tests of this slab with Cl, CO and an adatom, a finer k-mesh than the energies' moved an energy of adsorption by up to 0.03 eV (1.3%), a wider cell (where the site was the same) by 0.01 eV (0.4%), and more held layers by 0.01 eV (0.6%), where the percentages are of those energies' mean size. In rev-vdW-DF2 3.5% of the bulk crystal's phonon modes are imaginary, down to 125i cm⁻¹, so it may distort, though this slab didn't. By that functional's static energies this ending would take up more N wherever the film is stable, so a lone fragment here binds to a face that would probably be partly covered. Vibrations are taken on a rigid slab, so by the reduced mass the stretch of a bond to one of its N, other than H's, can be a quarter or more too low. The film is taken to be this form of the crystal, though it may grow in another, or be amorphous.", "method": "Plane-wave PAW DFT in our DFT code. rev-vdW-DF2 made the structures and vibrations, from starts that learned potentials proposed, and r²SCAN+rVV10, optB88-vdW and RPBE are single points on those structures. optB88-vdW is close kin to rev-vdW-DF2, so their agreement shows little, and RPBE has no dispersion, so it binds large fragments too weakly. A star marks what is adsorbed. Each fragment is alone in its cell on a clean face, where a film that grows is crowded and rough. Energies are electronic, with no zero-point energy unless they say so. The slab is Mo72N36, with its lowest 72 atoms held, in a cell of 1.08 nm² by 27.5 Å, with a dipole correction. Its k-mesh is 2×2 shifted for structures and 3×3 shifted for energies, which are extrapolated from a Gaussian smearing of 0.2 eV. Each energy had a search for lower electronic states. rev-vdW-DF2's also tested for a magnet, and the other methods have spin only where it found one. Wavenumbers are with the slab held still, so by the reduced mass the stretch of a bond to one of its atoms is too low, by up to about half where that atom is much the lighter. Reactants and products are each at their lowest found, and apart, from runs that aren't among those timed here. Atoms count as bonded within 1.22 times the sum of their covalent radii plus 0.1 Å, and hollows of different stacking aren't told apart.", "search": "The learned potential PET-MAD began 18 scans and 40 guesses with the bonds half made, and refined the lowest, which it also tried at 24 other places. Another learned potential climbed from 32 copies of the lowest tops. DFT tried 2 of the lowest paths, and a lower one may exist. Moves between sites and conformers are taken to be faster than the step. One calculator jumped between all these structures, which is the likely cause of any warning on its trajectory's energy.", "known_errors": ["Against 15 barriers of small molecules on Ru, Rh, Ir and NiAl, derived from measurements (three are those of functionals that match molecular beams, one of them RPBE), the mean absolute error was 0.41 eV (46% of the mean size) in rev-vdW-DF2, 0.50 (55%) in r²SCAN+rVV10, 0.35 (39%) in optB88-vdW and 0.16 (18%) in RPBE. On average rev-vdW-DF2 put the 7 from the gas 0.56 eV (77%) too low, the 5 splittings on the surface 0.29 eV (31%) too low and the 3 recombinations 0.28 eV (22%) too high. In rev-vdW-DF2, 29 differences between them of over 0.2 eV (0.87 on average) were 58% off, and 86% had the right sign. So rev-vdW-DF2 missed our pass mark (0.2 eV and 25%, with differences under 50% off and 85% right in sign). RPBE met it. Trends between faces are barely tested. No measured case had a halogen, a precursor or a large ligand, or was on Mo or a silicide.", "In all 26 whole reactions that were checked against tabulated enthalpies (of metal halides, carbonyls and RuO₄), all four methods put the way from the gaseous precursor to the film too far uphill, by a mean 1.6 to 1.9 eV a molecule (47% to 57% of the mean size). Their spread doesn't show this error, and how it's shared among the steps is unknown.", "A random 162 steps were searched again on PET-MAD alone, about three times as hard and from another seed. In rev-vdW-DF2 its top was over 0.1 eV lower (about 14% of a typical barrier) in 24, and that much higher in 11. Only 10 of the lower ones were converged saddles that lead to the products, and those were at most 0.5 eV lower.", "As a test of the program alone, VASP made r²SCAN+rVV10 single points on the same structures for 1099 steps of smaller fragments without spin. Its barriers differed from our DFT code's by a mean 0.004 eV (0.6% of their mean size), and by at most 0.03."], "outcome": "The top is a saddle that was converged on DFT's forces, with a negative curvature along its mode. DFT relaxations from its two sides gave the structures before and after it. Those could stop at 0.05 eV/Å, so either may be a shelf and no true minimum.", "top_above_the_reactants_eV": {"rev-vdW-DF2": 0.16, "r²SCAN+rVV10": 0.16, "optB88-vdW": 0.12, "RPBE": 0.0, "range": "0.16 eV, 145% of their mean size (0.04 eV without RPBE)"}, "reaction_energy_eV": {"rev-vdW-DF2": -0.01, "r²SCAN+rVV10": 0.03, "optB88-vdW": -0.03, "RPBE": -0.12, "range": "0.15 eV, of values near zero (0.06 eV without RPBE)", "signs": "too near zero to tell"}, "rates": {"about": "By transition-state theory, at kT/h over the highest in free energy of the top and the two sides, with no tunnelling, diffusion or count of equivalent paths. Where two fragments meet, a constant is per site, and is to be multiplied by both coverages. The adsorbate's atoms vibrate harmonically on a rigid slab, with imaginary modes and those under 50 cm⁻¹ raised to that, which understates the entropy of what is loosely bound.", "°C": [200, 300, 400], "forward": {"rev-vdW-DF2_zero_point_change_to_the_top_eV": 0.0, "rev-vdW-DF2_prefactor_over_the_top_at_300_°C_per_s": "7.2e+12", "log10_rate_constant_per_s": {"rev-vdW-DF2": [11.1, 11.5, 11.7], "r²SCAN+rVV10": [11.2, 11.5, 11.7], "optB88-vdW": [11.5, 11.8, 12.0], "RPBE": [12.8, 12.9, 12.9], "range": [1.7, 1.4, 1.2], "range_without_RPBE": [0.4, 0.3, 0.3]}}, "backward": {"rev-vdW-DF2_zero_point_change_to_the_top_eV": 0.01, "rev-vdW-DF2_prefactor_over_the_top_at_300_°C_per_s": "6.7e+11", "log10_rate_constant_per_s": {"rev-vdW-DF2": [10.0, 10.3, 10.5], "r²SCAN+rVV10": [10.5, 10.7, 10.8], "optB88-vdW": [10.2, 10.5, 10.7], "RPBE": [10.6, 10.8, 10.9], "range": [0.6, 0.5, 0.4], "range_without_RPBE": [0.5, 0.4, 0.3]}}}, "in_rev-vdW-DF2": {"apart": {"MoO(HCl)(NH)Cl*": "Mo to 4 Mo; Cl to 1 Mo (×2); N to 1 Mo; O to 1 Mo", "MoO(NH)Cl*": "Mo to 4 Mo; Cl to 1 Mo; N to 1 Mo; O to 1 Mo", "HCl*": "Cl to 1 Mo"}, "along_the_path": {"before": {"eV_against_the_top_on_the_structures_mesh": -0.12, "parting_Mo1–Cl2_Å": 2.82, "bonded": "Mo to 4 Mo; Cl to 1 Mo (×2); N to 1 Mo; O to 1 Mo"}, "top": {"eV_against_the_top_on_the_structures_mesh": 0.0, "parting_Mo1–Cl2_Å": 3.75, "bonded": "Mo to 4 Mo; Cl to 1 Mo; N to 1 Mo; O to 1 Mo"}, "after": {"eV_against_the_top_on_the_structures_mesh": -0.25, "parting_Mo1–Cl2_Å": 4.87, "bonded": "Mo to 4 Mo; Cl to 1 Mo (×2); N to 1 Mo; O to 1 Mo"}}, "at_the_top": {"bonds_to_the_slab_Å": {"Mo1–Mo(s)": [2.69, 2.77, 2.89, 3.16], "Cl4–Mo(s)": [2.6], "N5–Mo(s)": [2.03], "O7–Mo(s)": [2.03]}, "own_bonds_Å": {"Cl2–H3": 1.32, "Mo1–Cl4": 2.46, "Mo1–N5": 1.89, "N5–H6": 1.03, "Mo1–O7": 1.81}, "bader_charge_e": -1.14, "bader_charges_e": {"Mo1": 1.26, "Cl2": -0.37, "H3": 0.33, "Cl4": -0.61, "N5": -1.19, "H6": 0.36, "O7": -0.92}, "work_function_eV": {"clean": 4.15, "with_it": 3.99}, "d_band_centre_of_the_bonded_atoms_when_clean_eV": -0.3, "largest_move_of_a_slab_atom_Å": 0.17, "wavenumbers_cm-1": "50i 45 72 94 106 144 158 189 201 271 301 397 411 419 451 497 687 732 777 2408 3356", "structure_Å": "Mo1 0.00 0.00 1.76; Cl2 3.09 1.97 2.59; H3 2.96 0.65 2.67; Cl4 2.01 -1.27 2.38; N5 -1.00 1.60 1.90; H6 -1.61 1.89 2.67; O7 -1.25 -1.30 1.76; Mo(s) 1.75 1.66 -0.29; Mo(s) -1.22 -1.28 -0.27; Mo(s) 1.72 -1.24 -0.20; Mo(s) -1.14 1.69 -0.12"}}, "run_times": ["a search for a fragment's poses with the learned potential PET-MAD (115 atoms): 1,759 s on 16 vCPUs (Intel Xeon).", "a search for a step's saddles with the learned potential PET-MAD (115 atoms): 2,688 s on 16 vCPUs (AMD EPYC).", "rev-vdW-DF2 search for a saddle and its ends in our DFT code, with the learned potential PET-MAD choosing the steps, 2 runs (115 atoms): 730 to 1,502 s each on 16 vCPUs (Intel Xeon).", "rev-vdW-DF2 relaxation of a slab in our DFT code (108 atoms): 56 s on 16 vCPUs (AMD EPYC).", "rev-vdW-DF2 single point on a slab in our DFT code, with a search for lower electronic states, 3 runs (108 to 115 atoms): 31 to 1,487 s each on 16 vCPUs (AMD EPYC, Intel Xeon).", "r²SCAN+rVV10 single point on a slab in our DFT code, with a search for lower electronic states, 2 runs (108 to 115 atoms): 206 to 227 s each on 16 vCPUs (AMD EPYC).", "optB88-vdW single point on a slab in our DFT code, with a search for lower electronic states, 2 runs (108 to 115 atoms): 95 to 206 s each on 16 vCPUs (Intel Xeon).", "RPBE single point on a slab in our DFT code, with a search for lower electronic states, 2 runs (108 to 115 atoms): 74 to 122 s each on 16 vCPUs (AMD EPYC, Intel Xeon).", "searches for saddles and their ends with a learned potential, and not DFT (115 atoms): 44 s on one shared H100.", "rev-vdW-DF2 force constants of an adsorbate by finite differences in our DFT code, 2 runs (115 atoms): 520 to 1,262 s each on 16 vCPUs (AMD EPYC, Intel Xeon)."]}